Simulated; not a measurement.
{"material": "amorphous SiO₂/largely crystalline HfO₂ with an oxide layer of 50% Sm and 50% Te", "family": "dipole layers between amorphous silica and largely crystalline hafnia", "design": {"dopant": "Sm", "codopant": "Te", "share": 50}, "added_cations_1e14_per_cm2": {"Sm": 3.63, "Te": 3.63}, "method": "Learned potentials made this structure. NEP89 quenched the two films, and PET-MAD relaxed them, and then, with every mass set to 25 u, melted the middle of the stack at 5000 K, held it at 3200 K for 4.5 ps, cooled it to 1400 K in 9 ps and then to 100 K, and relaxed it. r²SCAN in our DFT code at 500 eV (PAW, Γ point, dipole correction) then relaxed it for up to 12 steps, towards 0.12 eV/Å. Atoms tagged 0 stayed where the potentials put them, and those tagged 2 moved as one body. The undoped stacks' and crystalline oxides' values were calculated beforehand in our DFT code, with the same PAW files. A threshold shift is the vacuum step of a blank, which is the same stack with a layer of HfO₂, less this stack's. The learned potential is poor for open 4f shells, so it melted Y in place of Sm, and only the DFT relaxation tells the two apart. There Sm is trivalent, with its 4f electrons held in the core, so their levels are left out of the gap.", "check_against_measurements": "This method missed its check: for six elements, differences between mean shifts were 0.32 V off, where 0.25 was allowed and predicting no change gives 0.44. That supports a large change's direction, and not its size. The other quantities are unchecked. No measured shift was compared for Sm. No measured shift was compared for Te.", "limits": "There is no silicon channel, gate metal or fixed charge, and the layer was put at the interface by hand. The potentials have no explicit long-range electrostatics. PET-MAD's energies favour large dipoles more than r²SCAN's do, so it probably exaggerates differences between layers. The slab's free faces can set its gap. The melt's height is fixed by an assumed volume for each oxide, which the added thickness mostly repeats.", "note": "This is one small glass. Its step scatters from glass to glass by 0.6 to 1.2 V, depending on the layer, so only the mean of many is a prediction. A state's shares are as our DFT code divides it among the atoms, and another division would give other shares.", "caution": "Some of these results are doubtful; see the notes after them.", "zero_of_the_shifts": "The blank only adds HfO₂ to HfO₂, which should shift nothing, yet its vacuum step lies 0.26 ± 0.05 V from that of the stack with no layer, for an unknown cause. So the zero of these shifts is unsure by about that much, and those from the blank were mostly more negative than the measured ones.", "threshold_shift_of_all_cells_V": {"mean": -0.492, "standard_error": 0.078, "cells": 128, "mean_from_the_stack_with_no_layer": -0.228}, "r2SCAN": {"vacuum_step_hafnia_less_silica_eV": -2.556, "slab_gap_eV": 2.79, "highest_filled_state_shares": {"O": 0.79, "Si": 0.03, "Hf": 0.0, "Sm": 0.0, "Te": 0.18}, "lowest_empty_state_shares": {"O": 0.44, "Si": 0.0, "Hf": 0.15, "Sm": 0.03, "Te": 0.38}, "threshold_shift_V": 1.59, "largest_force_left_eV_per_angstrom": 0.12, "dopants": {"Sm": {"effective_coordination_number": 5.31, "oxygen_bond_angstrom": 2.314, "share_of_its_oxygens_on_Si": 0.33, "share_of_its_oxygens_on_Hf": 0.43}, "Te": {"effective_coordination_number": 3.17, "oxygen_bond_angstrom": 1.901, "share_of_its_oxygens_on_Si": 0.23, "share_of_its_oxygens_on_Hf": 0.38}}, "Si_O_Si_bridges": 43, "oxygens_on_one_Si": 10, "O_O_bonds": 0}, "HSE06_on_that_structure": {"vacuum_step_hafnia_less_silica_eV": -2.702, "slab_gap_eV": 3.708}, "structure_from_the_learned_potentials": {"cell_angstrom": [10.5, 10.5, 30.0], "elements": "O Si Si Si O O O Si O O O O O O O Si O O Si Si O O Si O O Si O O Si O Si O Si O Si O O O Si O O O O O Si Si O O O Si O O O O Si O O Si O O O O O Si O Si O Si Si Si O O O O Hf O O O Hf Hf O Hf O Hf Hf O O Hf O O O O Hf O O O O Hf Hf O O O Hf O O Hf O O O O Hf O Hf Hf O O Hf Hf Hf O O O O O O O O O Hf O O Hf Hf Hf Hf O O O O Hf O O O O O O O Sm O Te Te O O Sm O Sm Te O O Te Sm O O O O O", "tags": "0001010110010101001110110111000101111000000100001001010101111010110001011212121111122222121211121222222211212221121212112122121111212212112221111111111111111111111111", "positions_angstrom": [[7.743, 0.365, 5.732], [9.655, 6.299, 8.351], [7.18, 1.645, 6.607], [8.433, 6.414, 11.256], [1.966, 5.513, 5.934], [2.612, 4.055, 9.773], [10.245, 7.582, 7.566], [2.561, 9.439, 10.453], [1.901, 0.314, 10.983], [6.762, 8.245, 5.538], [7.498, 1.3, 8.185], [8.221, 7.956, 11.655], [8.402, 5.485, 7.7], [5.926, 8.962, 12.502], [0.429, 5.288, 8.273], [9.746, 0.203, 12.637], [3.124, 0.401, 6.959], [3.268, 7.054, 7.697], [1.702, 8.67, 12.949], [2.148, 3.536, 11.226], [5.366, 3.331, 13.351], [9.973, 4.476, 5.981], [5.384, 5.705, 11.087], [3.206, 9.309, 13.306], [5.882, 6.712, 7.525], [8.782, 5.23, 14.071], [7.007, 5.778, 10.942], [7.16, 10.008, 10.296], [1.796, 0.036, 7.829], [5.55, 1.588, 6.408], [4.544, 6.226, 8.283], [1.858, 8.27, 11.342], [3.195, 3.532, 8.375], [9.342, 6.493, 9.918], [9.116, 2.133, 15.017], [9.889, 0.59, 11.043], [9.909, 5.784, 15.131], [1.057, 1.199, 8.723], [6.973, 10.341, 8.734], [4.412, 6.795, 5.398], [4.245, 4.676, 7.901], [9.366, 8.758, 5.546], [4.045, 2.17, 8.484], [4.761, 6.309, 12.412], [7.913, 9.271, 6.127], [8.308, 4.665, 6.303], [7.144, 5.593, 5.5], [2.264, 9.379, 8.874], [9.738, 1.396, 13.706], [2.872, 6.86, 6.119], [5.365, 10.351, 8.376], [4.731, 6.533, 9.834], [7.734, 9.245, 7.776], [4.116, 9.598, 10.858], [6.051, 6.814, 5.913], [0.775, 2.71, 10.923], [7.751, 3.126, 6.277], [7.321, 9.268, 11.75], [0.407, 9.661, 13.097], [4.876, 0.77, 12.938], [1.587, 7.403, 13.881], [1.903, 3.441, 7.363], [9.112, 5.644, 12.53], [0.908, 4.65, 6.84], [1.916, 4.601, 12.358], [4.51, 9.796, 12.443], [0.64, 10.018, 6.858], [0.274, 8.526, 6.366], [4.538, 0.976, 7.526], [0.734, 1.219, 10.348], [1.712, 7.989, 5.728], [8.21, 10.172, 12.767], [3.095, 2.296, 20.294], [2.276, 5.867, 22.78], [10.142, 2.35, 20.464], [10.249, 2.372, 22.574], [6.584, 9.427, 15.981], [2.277, 9.368, 22.783], [5.166, 2.355, 20.3], [4.995, 5.778, 20.477], [3.304, 9.051, 19.927], [10.027, 5.859, 20.446], [0.965, 2.244, 18.985], [3.742, 9.366, 24.181], [6.407, 0.623, 23.079], [7.522, 2.375, 22.781], [4.994, 5.873, 22.596], [6.407, 7.621, 23.079], [8.191, 7.287, 16.91], [5.037, 0.62, 24.553], [3.026, 6.006, 20.141], [7.852, 4.123, 24.597], [10.117, 9.36, 20.372], [8.559, 4.181, 17.201], [8.947, 3.914, 20.148], [7.519, 9.373, 22.784], [5.879, 4.562, 17.086], [3.742, 2.366, 24.181], [8.999, 2.372, 24.161], [10.291, 7.622, 24.528], [7.851, 0.624, 24.596], [10.248, 5.871, 22.574], [3.741, 5.867, 24.178], [4.994, 9.372, 22.598], [0.898, 7.564, 20.793], [2.426, 0.551, 19.349], [2.594, 7.616, 24.597], [2.199, 0.715, 17.243], [2.594, 4.117, 24.596], [5.038, 7.618, 24.554], [1.162, 0.617, 23.062], [6.293, 9.279, 18.739], [2.19, 7.521, 19.112], [1.162, 4.116, 23.059], [8.856, 7.679, 20.774], [2.594, 0.616, 24.602], [7.631, 7.794, 19.122], [8.999, 5.87, 24.161], [2.383, 3.945, 19.317], [0.954, 4.23, 20.867], [10.292, 4.118, 24.53], [6.167, 6.178, 18.886], [10.29, 0.621, 24.529], [5.038, 4.12, 24.555], [6.255, 4.169, 20.929], [4.995, 2.373, 22.598], [6.022, 7.671, 20.889], [1.073, 0.474, 20.968], [5.202, 9.531, 20.374], [2.539, 3.599, 17.319], [2.277, 2.365, 22.783], [9.614, 5.783, 17.076], [1.162, 7.618, 23.059], [8.998, 9.371, 24.161], [7.275, 4.294, 18.73], [7.521, 5.872, 22.782], [1.078, 9.426, 18.804], [0.686, 5.971, 18.57], [7.852, 7.621, 24.596], [6.407, 4.122, 23.08], [10.247, 9.371, 22.574], [3.249, 2.427, 11.746], [4.624, 1.886, 16.279], [6.591, 2.394, 18.784], [8.714, 3.587, 14.312], [10.243, 2.042, 16.158], [6.154, 0.672, 21.029], [3.044, 5.903, 13.517], [9.422, 9.645, 15.887], [8.056, 8.502, 15.337], [2.765, 2.17, 16.113], [9.076, 9.058, 18.648], [3.456, 6.874, 17.647], [6.17, 0.669, 17.289], [4.403, 4.118, 19.369], [10.216, 0.333, 17.484], [5.149, 2.405, 11.748], [5.07, 4.149, 10.804], [7.302, 5.63, 14.571], [5.047, 6.272, 16.689], [6.434, 3.647, 15.109], [4.136, 5.328, 15.365], [8.647, 5.996, 18.961], [4.487, 0.669, 19.084], [7.643, 1.739, 15.693], [9.282, 0.727, 19.784]]}, "structure_after_r2SCAN": {"cell_angstrom": [10.5, 10.5, 30.0], "elements": "O Si Si Si O O O Si O O O O O O O Si O O Si Si O O Si O O Si O O Si O Si O Si O Si O O O Si O O O O O Si Si O O O Si O O O O Si O O Si O O O O O Si O Si O Si Si Si O O O O Hf O O O Hf Hf O Hf O Hf Hf O O Hf O O O O Hf O O O O Hf Hf O O O Hf O O Hf O O O O Hf O Hf Hf O O Hf Hf Hf O O O O O O O O O Hf O O Hf Hf Hf Hf O O O O Hf O O O O O O O Sm O Te Te O O Sm O Sm Te O O Te Sm O O O O O", "tags": "0001010110010101001110110111000101111000000100001001010101111010110001011212121111122222121211121222222211212221121212112122121111212212112221111111111111111111111111", "positions_angstrom": [[7.743, 0.365, 5.732], [9.655, 6.299, 8.351], [7.18, 1.645, 6.607], [8.507, 6.534, 11.259], [1.966, 5.513, 5.934], [2.636, 4.057, 9.78], [10.245, 7.582, 7.566], [2.627, 9.486, 10.442], [2.012, 0.396, 10.962], [6.762, 8.245, 5.538], [7.498, 1.3, 8.185], [8.288, 8.067, 11.68], [8.402, 5.485, 7.7], [6.001, 9.063, 12.544], [0.429, 5.288, 8.273], [9.843, 0.279, 12.564], [3.124, 0.401, 6.959], [3.268, 7.054, 7.697], [1.8, 8.78, 12.971], [2.14, 3.614, 11.242], [5.492, 3.419, 13.278], [9.973, 4.476, 5.981], [5.453, 5.774, 11.072], [3.29, 9.44, 13.317], [5.882, 6.712, 7.525], [9.14, 5.446, 14.013], [7.085, 5.843, 11.05], [7.18, 10.068, 10.309], [1.796, 0.036, 7.829], [5.55, 1.588, 6.408], [4.544, 6.226, 8.283], [1.947, 8.34, 11.38], [3.195, 3.532, 8.375], [9.347, 6.586, 9.891], [9.572, 2.374, 14.864], [9.959, 0.575, 10.963], [10.313, 5.941, 15.044], [1.057, 1.199, 8.723], [6.973, 10.341, 8.734], [4.412, 6.795, 5.398], [4.245, 4.676, 7.901], [9.366, 8.758, 5.546], [4.045, 2.17, 8.484], [4.83, 6.4, 12.392], [7.913, 9.271, 6.127], [8.308, 4.665, 6.303], [7.144, 5.593, 5.5], [2.264, 9.379, 8.874], [9.942, 1.556, 13.524], [2.872, 6.86, 6.119], [5.365, 10.351, 8.376], [4.787, 6.58, 9.82], [7.734, 9.245, 7.776], [4.186, 9.64, 10.853], [6.051, 6.814, 5.913], [0.805, 2.73, 10.945], [7.751, 3.126, 6.277], [7.383, 9.373, 11.771], [0.464, 9.722, 13.07], [4.944, 0.873, 12.904], [1.702, 7.564, 13.972], [1.903, 3.441, 7.363], [9.362, 5.836, 12.461], [0.908, 4.65, 6.84], [1.864, 4.754, 12.297], [4.586, 9.887, 12.426], [0.64, 10.018, 6.858], [0.274, 8.526, 6.366], [4.538, 0.976, 7.526], [0.802, 1.254, 10.332], [1.712, 7.989, 5.728], [8.292, 10.3, 12.77], [3.655, 2.625, 20.167], [2.88, 6.206, 22.691], [10.741, 2.678, 20.387], [10.853, 2.71, 22.484], [7.086, 9.553, 15.887], [2.881, 9.706, 22.694], [5.731, 2.684, 20.214], [5.588, 6.118, 20.39], [3.884, 9.372, 19.821], [10.626, 6.17, 20.356], [1.515, 2.58, 18.866], [4.346, 9.705, 24.091], [7.011, 0.962, 22.989], [8.126, 2.713, 22.692], [5.598, 6.211, 22.507], [7.011, 7.96, 22.99], [8.787, 7.546, 16.834], [5.641, 0.959, 24.464], [3.636, 6.384, 20.046], [8.457, 4.462, 24.508], [10.699, 9.679, 20.278], [9.186, 4.41, 17.203], [9.553, 4.249, 20.121], [8.123, 9.711, 22.694], [6.443, 4.866, 17.035], [4.346, 2.704, 24.091], [9.603, 2.71, 24.072], [10.896, 7.96, 24.439], [8.455, 0.963, 24.507], [10.852, 6.209, 22.484], [4.345, 6.205, 24.089], [5.598, 9.71, 22.508], [1.5, 7.895, 20.698], [2.996, 0.879, 19.237], [3.198, 7.954, 24.508], [2.769, 1.049, 17.129], [3.198, 4.455, 24.507], [5.642, 7.956, 24.464], [1.767, 0.955, 22.972], [6.853, 9.554, 18.679], [2.778, 7.853, 19.002], [1.766, 4.455, 22.969], [9.458, 7.99, 20.69], [3.198, 0.954, 24.512], [8.219, 8.089, 19.042], [9.603, 6.209, 24.072], [2.952, 4.298, 19.193], [1.576, 4.552, 20.791], [10.897, 4.457, 24.44], [6.757, 6.492, 18.82], [10.894, 0.96, 24.44], [5.642, 4.458, 24.465], [6.841, 4.5, 20.839], [5.599, 2.712, 22.508], [6.63, 8.001, 20.824], [1.675, 0.814, 20.875], [5.775, 9.85, 20.298], [3.09, 3.903, 17.203], [2.881, 2.704, 22.693], [10.189, 6.028, 16.998], [1.766, 7.956, 22.969], [9.602, 9.709, 24.072], [7.843, 4.602, 18.656], [8.125, 6.21, 22.692], [1.646, 9.746, 18.712], [1.296, 6.229, 18.498], [8.456, 7.96, 24.506], [7.011, 4.461, 22.99], [10.852, 9.71, 22.484], [3.274, 2.596, 11.876], [5.133, 2.217, 16.177], [7.149, 2.72, 18.723], [9.077, 3.804, 14.2], [10.835, 2.35, 15.857], [6.73, 0.997, 20.945], [3.125, 5.943, 13.572], [9.866, 9.924, 15.793], [8.587, 8.709, 15.236], [3.285, 2.49, 15.98], [9.621, 9.404, 18.584], [4.014, 7.159, 17.522], [6.72, 0.893, 17.19], [4.959, 4.455, 19.307], [10.738, 0.693, 17.364], [5.156, 2.49, 11.696], [5.134, 4.223, 10.77], [7.683, 5.874, 14.555], [5.576, 6.52, 16.531], [6.746, 3.814, 14.974], [4.646, 5.476, 15.314], [9.247, 6.299, 18.88], [5.054, 0.979, 19.028], [8.189, 1.96, 15.693], [9.85, 1.061, 19.763]]}, "notes_on_the_results": {"known_limit": "Where our DFT code holds a lanthanide's 4f shell in the core, it uses pslibrary's PAW files with an added f projector. That projector was set by agreement with VASP, so a repeat in VASP isn't wholly independent. "}, "run_times": ["melt and quench of 2 cells with the learned potential PET-MAD, 64 runs (166 atoms): 2,149 to 7,914 s each on 4 vCPUs (AMD EPYC, Intel Xeon).", "r²SCAN relaxation in our DFT code, 128 runs (166 atoms): 129 to 959 s each on 16 vCPUs (AMD EPYC, Intel Xeon).", "HSE06 single point in our DFT code, 4 runs (166 atoms): 522 to 1,186 s each on 16 vCPUs (AMD EPYC, Intel Xeon)."]}